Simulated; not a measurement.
{"formula": "CaO3", "space_group": "Aea2", "property": "electronic permittivity and Born charges", "method": {"name": "HSE06 perturbation theory, with the ions held, on the structure from r²SCAN", "program": "dft", "known_error": "In our tests of HSE06 on 19 crystals without moments, the electronic permittivity was typically 2% from the measured one, and at worst 35% too low."}, "notes": ["The indices and the reflectance, at normal incidence, hold well below the gap and above the vibrations, and the polarisability is by Clausius and Mossotti's relation. A single permittivity is a mean over directions, and the single index and the reflectance follow from the mean electronic permittivity. The principal indices are listed lowest first, and the birefringence is their spread.", "Tensors have x along a and y in the plane of a and b, and a Born tensor is that of the atom at its site's listed position, with a row for each direction of the field. An element's sites are numbered in the structure's order.", "The structure's stability wasn't tested in HSE06.", "The remaining notes are on the crystal's structure and ground state.", "The gap in r²SCAN is typically 20 to 30% too narrow, by our tests."], "values": {"electronic_permittivity": 2.81, "refractive_index": 1.67, "principal_refractive_indices": [1.638, 1.68, 1.706], "birefringence": 0.068, "reflectance_below_the_gap": 0.064, "electronic_polarisability_Å3_per_formula_unit": 4.32, "electronic_permittivity_tensor": [[2.82, 0, 0], [0, 2.91, 0], [0, 0, 2.68]], "born_charges_e": [{"site": "Ca", "mean": 2.38, "tensor": [[2.4, 0.2, 0], [-0.2, 2.38, 0], [0, 0, 2.36]]}, {"site": "O1", "mean": -0.2, "tensor": [[-0.13, 0.36, 0], [0.34, 0.04, 0], [0, 0, -0.52]]}, {"site": "O2", "mean": -1.09, "tensor": [[-1.14, -0.02, -0.03], [0.05, -1.21, -0.06], [0.19, 0.22, -0.92]]}]}, "structure": {"cell": {"a": 5.656, "b": 6.08, "c": 5.607}, "sites": [["Ca", "4a", 0, 0, 0], ["O", "4a", 0, 0, 0.468], ["O", "8b", 0.1319, 0.1465, 0.6217]], "relaxed_in": "r²SCAN", "starting_structure": "a calculated one from the Open Quantum Materials Database"}, "ground_state": {"method": "r²SCAN", "program": "dft", "energy_above_hull_meV_per_atom": 89, "magnetic_order": "none"}, "run_times": {"this_property": ["HSE06 single point (8 atoms, 32 k-points): 7 s on 16 vCPUs (AMD EPYC).", "HSE06 DFPT permittivity and Born charges with their ground state (8 atoms, 32 k-points, 32-point k-mesh for the field's response in a reduced basis, 144-point k-mesh for the sum of the electric susceptibility, 3×3×3 k-mesh for the exact exchange in that response): 10 min on 16 vCPUs (AMD EPYC).", "Together these used 2.7 vCPU-hours."]}}